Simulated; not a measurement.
{"formula": "C6H4Cl3CsN2O3", "space_group": "P2_1/m", "property": "band gap", "method": {"name": "HSE06, without phonons or spin–orbit coupling, but for the values that name the coupling", "program": "dft"}, "notes": ["Coordinates of k are in the reciprocal axes of the conventional cell."], "structure": {"cell": {"a": 7.035, "b": 6.582, "c": 11.632, "beta": 102.79}, "sites": [["Cs", "2e", 0.2187, 0.25, 0.1242], ["C", "2e", 0.1309, 0.25, 0.8295], ["C", "2e", 0.2061, 0.25, 0.5296], ["C", "2e", 0.2324, 0.25, 0.7279], ["C", "2e", 0.4066, 0.25, 0.5409], ["C", "2e", 0.4327, 0.25, 0.7486], ["C", "2e", 0.5293, 0.25, 0.6549], ["O", "2e", 0.6716, 0.25, 0.1727], ["O", "4f", 0.0914, 0.0799, 0.8674], ["N", "2e", 0.1189, 0.25, 0.6193], ["N", "2e", 0.7237, 0.25, 0.6745], ["H", "2e", 0.801, 0.25, 0.6107], ["H", "2e", 0.8007, 0.25, 0.7585], ["H", "4f", 0.2481, 0.6326, 0.8364], ["Cl", "2e", 0.0499, 0.25, 0.3919], ["Cl", "2e", 0.5156, 0.25, 0.422], ["Cl", "2e", 0.5674, 0.25, 0.8937]], "relaxed_in": "r²SCAN+rVV10", "starting_structure": "a measured one from the Crystallography Open Database"}, "values": {"band_gap_eV": 4.45, "gap_type": "direct", "valence_top_at": "zone-boundary point k = (0.5, 0, −0.5)", "conduction_bottom_at": "zone-boundary point k = (0.5, 0, −0.5)", "least_direct_gap_eV": 4.45, "band_gap_with_spin_orbit_eV": 4.45}, "ground_state": {"method": "r²SCAN+rVV10", "program": "dft", "energy_above_hull_meV_per_atom": 229, "band_gap_eV": 3.67, "magnetic_order": "none"}, "notes_on_the_results": {"notes": ["The valence bands are as high at the zone-boundary point k = (0.5, 0, 0), to within 0.01 eV.", "Spin–orbit coupling doesn't change the gap in r²SCAN on this structure, and so is taken not to change HSE06's."], "on_the_method": {"known_error": "In our tests on crystals other than halides to which it gave 4 to 6 eV, HSE06 missed 14 measured band gaps by 0.4 eV on average, nearly always too narrow, and 28 edges of absorption by as much, either way."}}, "run_times": {"this_property": ["HSE06 single point with band energies (38 atoms, 12 k-points, bands at 6 k-points): 39 s on 16 vCPUs (AMD EPYC).", "r²SCAN single point (38 atoms, 24 k-points): 20 s on 4 vCPUs (AMD EPYC).", "r²SCAN single point (38 atoms, 90 k-points): 14 s on 16 vCPUs (AMD EPYC).", "r²SCAN single point with band energies, 2 runs (38 atoms, 24 k-points): 13 s (bands at 20 k-points) and 20 s (bands at 77 k-points) on 16 vCPUs (AMD EPYC).", "r²SCAN+SOC single point with band energies (38 atoms, 24 k-points, with a search for the band edges over many further k-points): 24 s on 16 vCPUs (AMD EPYC).", "Together these used 31 vCPU-minutes.", "Of these, the runs added for a study of the band edges with spin–orbit coupling (methods run: r²SCAN, r²SCAN+SOC) used 20 vCPU-minutes.", "A calculation may also rest on runs that weren't added for it."]}}